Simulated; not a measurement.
{"formula": "LaPd2Al2", "space_group": "I4/mmm", "property": "electric field gradients and quadrupole couplings", "method": {"name": "r²SCAN", "program": "our DFT code", "known_error": "In our tests on 74 crystals, 83 quadrupole couplings of various elements lay typically 10% from the measured ones, and within 25% four times in five, though small ones can be far off."}, "notes": ["The gradients are for atoms at rest. Vzz is the tensor's principal value of largest size. A coupling is the size of eQVzz/h, for the isotope's tabulated quadrupole moment Q (Stone, IAEA, INDC(NDS)-0833, 2021).", "The gradient at Pd is what is left of large parts that cancel. In our repeats of gradients over 0.3 × 10²¹ V/m² that passed our other checks, our DFT code's and VASP's sizes differed by over a quarter at 3 of 36 sites of Pd and 12 of 55 of Pt."], "caution": "Some of these results are doubtful; see the notes after them.", "structure": {"cell": {"a": 4.433, "c": 10.181}, "sites": [["La", "2a", 0, 0, 0], ["Pd", "4d", 0, 0.5, 0.25], ["Al", "4e", 0, 0, 0.3655]], "relaxed_in": "r²SCAN", "starting_structure": "a calculated one from the Alexandria database"}, "values": {"sites": {"La": {"Vzz_1e21_V_per_m2": -2.64, "asymmetry": 0.0, "isotope": "139La", "quadrupole_coupling_size_MHz": 13.2, "highest_NQR_line_MHz": 2.82}, "Pd": {"Vzz_1e21_V_per_m2": 0.99, "asymmetry": 0.0, "isotope": "105Pd", "quadrupole_coupling_size_MHz": 15.8, "highest_NQR_line_MHz": 4.74}, "Al": {"Vzz_1e21_V_per_m2": 0.5, "asymmetry": 0.0, "Vzz_axis": "along c (towards a neighbouring Al)", "isotope": "27Al", "quadrupole_coupling_size_MHz": 1.79, "highest_NQR_line_MHz": 0.536}}}, "ground_state": {"method": "r²SCAN", "program": "our DFT code", "energy_above_hull_meV_per_atom": 58, "magnetic_order": "none"}, "notes_on_the_results": {"notes": ["By Löwdin's projections, Al's p orbital along the axis of Vzz holds 0.74 electrons, and the two across it 0.77 each on average. These counts move charge from anions to cations, so they compare only between sites with like neighbours, and to about 0.03 electron. In our tests an imbalance of under 0.2 electron followed the gradient poorly.", "At La and Pd, a coarser mesh of k-points may change the gradient by up to a quarter, or by 0.04 × 10²¹ V/m² where it is small.", "The remaining notes are on the crystal's structure and ground state.", "Another structure of this formula, one from the Materials Project in space group P4/nmm, lies 56 meV per atom below the crystal."]}, "run_times": {"this_property": ["Our DFT code, r²SCAN single point with electric field gradients, 2 runs (5 atoms): 10 s (2,025 k-points) and 18 s (4,000 k-points) on 4 vCPUs (AMD EPYC).", "Our DFT code, r²SCAN single point (5 atoms, 864 k-points): 22 s on 4 vCPUs (Intel Xeon).", "Together these used 3.3 vCPU-minutes."]}}